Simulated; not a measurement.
{"material": "amorphous Ge₀.₉Zr₀.₁O₂ on monolayer MoS₂", "family": "amorphous insulators on monolayer channels", "design": {"channel": "MoS2", "host": "Ge", "guest": "Zr", "share": 0.1, "nitrogen": 0}, "what": "one periodic stack of amorphous Ge₀.₉Zr₀.₁O₂ and monolayer MoS₂, with two interfaces", "formula": "Mo12Zr4Ge37H8O86S24", "method": "A stack is periodic, with one perfect trigonal prismatic sheet of 12 formula units between the two faces of a film of the insulator. The film was melted and quenched alone by the learned potential PET-MAD, with every mass set to 25 u, and four hydrogens on each face, which extra anions balance (two H₂O in an oxide). Restraints kept it within 21 Å, the anions apart, and each hydrogen on an anion near its face. That potential, with D3's dispersion, laid the sheet on the film and set the stack's height. Then r²SCAN+rVV10 relaxed its atoms for up to about eight steps at Γ, and r²SCAN at one other k-point lined up the sheet and the film's middle by the potentials at their atoms. The insulator's edges are medians over 6 cells of the glass alone, which PET-MAD quenched and r²SCAN relaxed. They are from PBE0 with 1/ε∞ of exact exchange, in one snapshot of PET-MAD's zero-point and 300 K vibrations. The sheet is cut from the 2H crystal, as r²SCAN+rVV10 relaxes that. Its edges are the free sheet's in HSE06, each moved as spin–orbit coupling moves r²SCAN's. The code is our DFT code, but for the crystal, the spin–orbit shifts and the glass's ε∞, which are VASP's.", "check_against_measurements": {"summary": "This method failed its check, against 20 barriers for holes by photoemission on MoS₂ and WS₂ of one or more layers. A change of insulator was 1.31 eV off (root mean square), where 0.5 was allowed and predicting no change gives 1.28. The values were 1.0 eV off, and the worst, one each of TiO₂ and ZnO, 2.5 eV. Three changes of channel on silica were 0.95 eV off, against 0.57. Six conduction edges by internal photoemission were from 0.4 eV too low to 1.4 eV too high. These figures are from before hydrogen was tethered to the anions in the melt. The channel's gap, which the barrier for electrons subtracts, is unchecked, as are the density, the permittivity and the bonds.", "properties": {}}, "caveats": ["The barriers rest on the dipoles of the film's faces, which the potential and the assumed amount of hydrogen set, and the standard errors leave that out. The potential feels no long-range field, and nothing keeps a film unpolarised. So a stack's barriers are for the film's middle, between faces whose own can differ by 2 eV. An insulator that is grown on a sheet may meet it quite differently, and its screening of the sheet's gap isn't included.", "A stack has a gap if r²SCAN gives it over 0.3 eV at its one k-point. The others are averaged in, and the mean is unsound if they are the majority.", "By our own rule, a cell is partly crystallised if its cations' strongest Bragg peak is over half a perfect crystal's. Glassy ones have 0.15 to 0.4 of it, and some lie between.", "The hybrid's gaps of these glasses can miss those of real films by about 2 eV either way. Silica's is 9.9 eV against a measured 8.9 (Afanas'ev and Stesmans, 2000).", "The quick quench leaves defects in some films, such as molecules of water, or silicon with under four anions."], "this_stack": {"electron_barrier_ev": 0.876, "hole_barrier_ev": 3.562, "r2scan_gap_at_one_k_point_ev": 2.126}, "mean_of_all_stacks": {"electron_barrier_ev": 1.04, "hole_barrier_ev": 3.397, "percent_with_a_gap": 100.0}, "partly_crystallised": false, "strongest_bragg_peak_of_the_cations": 0.194, "closest_pair_across_without_hydrogen": {"atoms": "S–O", "angstrom": 3.01}, "hydrogens_on_no_anion": 0, "oxygens_with_two_or_more_hydrogens": 0, "quench_ps": 13.8, "structure_from_learned_potential": {"lattice_angstrom": [[11.0, 0.0, 0.0], [-5.5, 9.526, 0.0], [0.0, 0.0, 26.541]], "sites_fractional": [["Mo", 0.1588, 0.6725, 0.0583], ["S", 0.8242, 0.3382, 0.0004], ["S", 0.8253, 0.3388, 0.1177], ["Mo", 0.3258, 0.0061, 0.0583], ["S", 0.9912, 0.6713, 0.9999], ["S", 0.9927, 0.6732, 0.1169], ["Mo", 0.1584, 0.1728, 0.0582], ["S", 0.8252, 0.839, 0.9994], ["S", 0.8253, 0.8395, 0.1167], ["Mo", 0.3264, 0.5071, 0.058], ["S", 0.9915, 0.1725, 0.9996], ["S", 0.9904, 0.1707, 0.1165], ["Mo", 0.493, 0.8391, 0.0582], ["S", 0.1587, 0.5059, 1.0], ["S", 0.1595, 0.5069, 0.1168], ["Mo", 0.4924, 0.3398, 0.0582], ["S", 0.159, 0.0071, 0.0001], ["S", 0.1592, 0.0058, 0.1166], ["Mo", 0.6591, 0.6731, 0.0582], ["S", 0.3257, 0.3397, 0.9995], ["S", 0.3252, 0.3405, 0.1161], ["Mo", 0.8245, 0.0047, 0.058], ["S", 0.493, 0.6733, 0.9995], ["S", 0.4929, 0.6732, 0.1168], ["Mo", 0.6589, 0.172, 0.0589], ["S", 0.3259, 0.8392, 0.9998], ["S", 0.326, 0.8393, 0.1167], ["Mo", 0.825, 0.5051, 0.0588], ["S", 0.4931, 0.1728, 0.0], ["S", 0.4917, 0.1728, 0.117], ["Mo", 0.9915, 0.839, 0.0581], ["S", 0.6595, 0.5063, 0.9998], ["S", 0.6585, 0.5068, 0.1171], ["Mo", 0.9913, 0.3386, 0.0585], ["S", 0.6588, 0.0063, 0.9998], ["S", 0.659, 0.005, 0.117], ["O", 0.2405, 0.9051, 0.66], ["Ge", 0.4809, 0.3271, 0.2627], ["Ge", 0.3625, 0.0507, 0.6263], ["O", 0.0318, 0.0327, 0.5187], ["O", 0.8689, 0.5646, 0.2309], ["Ge", 0.7149, 0.6665, 0.549], ["O", 0.3191, 0.6494, 0.7732], ["O", 0.5139, 0.4824, 0.6167], ["O", 0.7799, 0.6283, 0.3261], ["O", 0.8925, 0.4482, 0.5245], ["Ge", 0.4821, 0.8533, 0.4297], ["O", 0.0453, 0.837, 0.7975], ["O", 0.3266, 0.5035, 0.4578], ["O", 0.1042, 0.672, 0.591], ["O", 0.7808, 0.236, 0.4522], ["O", 0.0319, 0.6065, 0.332], ["O", 0.7623, 0.9833, 0.5155], ["O", 0.7465, 0.4054, 0.6551], ["Ge", 0.4534, 0.2258, 0.7218], ["O", 0.3449, 0.3339, 0.2268], ["O", 0.5441, 0.2281, 0.777], ["O", 0.0112, 0.2661, 0.5144], ["Ge", 0.1476, 0.7111, 0.2844], ["O", 0.6337, 0.3093, 0.2448], ["Ge", 0.1746, 0.2229, 0.2458], ["O", 0.9179, 0.0824, 0.607], ["Ge", 0.4167, 0.3313, 0.5787], ["O", 0.0251, 0.9544, 0.3267], ["O", 0.571, 0.0292, 0.274], ["Ge", 0.4523, 0.9507, 0.3243], ["O", 0.1308, 0.5602, 0.2529], ["Ge", 0.0076, 0.7416, 0.5634], ["Ge", 0.7627, 0.872, 0.4651], ["O", 0.9867, 0.8677, 0.699], ["O", 0.2709, 0.1467, 0.7252], ["O", 0.9934, 0.8597, 0.6039], ["Ge", 0.4068, 0.7164, 0.7168], ["O", 0.5143, 0.6487, 0.7013], ["O", 0.841, 0.7209, 0.8773], ["O", 0.7594, 0.6426, 0.678], ["O", 0.214, 0.5003, 0.3562], ["Zr", 0.5201, 0.1623, 0.4998], ["O", 0.4745, 0.3363, 0.3311], ["O", 0.7722, 0.7882, 0.7819], ["O", 0.9281, 0.2864, 0.3629], ["O", 0.8157, 0.5039, 0.7593], ["Ge", 0.487, 0.2154, 0.3684], ["O", 0.8645, 0.275, 0.2651], ["O", 0.4117, 0.9946, 0.5717], ["Ge", 0.4015, 0.5497, 0.5178], ["O", 0.5599, 0.315, 0.5549], ["O", 0.7687, 0.3559, 0.8453], ["Ge", 0.9352, 0.1021, 0.542], ["O", 0.8119, 0.4665, 0.4017], ["Ge", 0.9409, 0.3577, 0.4852], ["O", 0.582, 0.5156, 0.2482], ["O", 0.0107, 0.0717, 0.7709], ["Ge", 0.1654, 0.7246, 0.6524], ["O", 0.5711, 0.7042, 0.8594], ["O", 0.4387, 0.7144, 0.5411], ["O", 0.2648, 0.5002, 0.8637], ["O", 0.1142, 0.8277, 0.2523], ["O", 0.1365, 0.2434, 0.3075], ["Zr", 0.7741, 0.3547, 0.5844], ["O", 0.3085, 0.1739, 0.6112], ["Ge", 0.0086, 0.9045, 0.2638], ["O", 0.5869, 0.7809, 0.4471], ["O", 0.5309, 0.8942, 0.7288], ["Ge", 0.758, 0.6161, 0.2601], ["Ge", 0.6914, 0.2095, 0.2769], ["O", 0.7862, 0.9067, 0.6883], ["O", 0.3765, 0.036, 0.357], ["O", 0.717, 0.7696, 0.5996], ["Ge", 0.228, 0.5488, 0.4184], ["Ge", 0.1507, 0.205, 0.7371], ["Ge", 0.8975, 0.6158, 0.3655], ["O", 0.8126, 0.7654, 0.496], ["O", 0.7893, 0.1504, 0.692], ["O", 0.3657, 0.1322, 0.264], ["Ge", 0.1548, 0.0008, 0.4911], ["O", 0.3052, 0.733, 0.4233], ["Ge", 0.0019, 0.9255, 0.3908], ["Ge", 0.0118, 0.765, 0.8576], ["O", 0.5628, 0.5503, 0.5175], ["Zr", 0.0625, 0.3741, 0.3068], ["O", 0.0374, 0.4228, 0.7969], ["O", 0.251, 0.3595, 0.7713], ["Ge", 0.6702, 0.9705, 0.6854], ["O", 0.935, 0.3394, 0.6148], ["O", 0.0329, 0.619, 0.8635], ["O", 0.612, 0.4951, 0.8246], ["O", 0.0258, 0.6284, 0.6936], ["O", 0.3224, 0.7912, 0.3015], ["O", 0.3248, 0.1219, 0.5062], ["Zr", 0.5519, 0.925, 0.5566], ["O", 0.966, 0.7562, 0.4061], ["Ge", 0.938, 0.2136, 0.652], ["O", 0.5004, 0.9699, 0.4785], ["O", 0.0731, 0.05, 0.2243], ["Ge", 0.2174, 0.4821, 0.7998], ["O", 0.097, 0.3215, 0.22], ["Ge", 0.8588, 0.8293, 0.6487], ["O", 0.3073, 0.3839, 0.5493], ["O", 0.1532, 0.0279, 0.4257], ["O", 0.5283, 0.4088, 0.719], ["Ge", 0.9511, 0.4391, 0.8503], ["O", 0.676, 0.1612, 0.5506], ["O", 0.4935, 0.1453, 0.6725], ["Ge", 0.569, 0.5417, 0.6764], ["Ge", 0.6768, 0.3914, 0.799], ["O", 0.9817, 0.3567, 0.9011], ["Ge", 0.7039, 0.6772, 0.8343], ["O", 0.5888, 0.9337, 0.6271], ["O", 0.0584, 0.4801, 0.443], ["O", 0.1024, 0.8268, 0.5093], ["O", 0.0934, 0.2581, 0.684], ["O", 0.8684, 0.956, 0.4134], ["O", 0.659, 0.2309, 0.3456], ["O", 0.1368, 0.8885, 0.8985], ["O", 0.826, 0.6, 0.5673], ["Ge", 0.8006, 0.3051, 0.3916], ["Ge", 0.8447, 0.5396, 0.6956], ["O", 0.533, 0.2463, 0.4307], ["O", 0.8366, 0.7953, 0.2434], ["Ge", 0.9482, 0.8911, 0.7603], ["O", 0.5527, 0.9302, 0.3714], ["O", 0.2931, 0.6797, 0.666], ["H", 0.3639, 0.095, 0.2309], ["H", 0.8142, 0.4632, 0.2275], ["H", 0.1709, 0.5641, 0.2204], ["H", 0.998, 0.2646, 0.2121], ["H", 0.5712, 0.7818, 0.8424], ["H", 0.0822, 0.3925, 0.9023], ["H", 0.3657, 0.56, 0.8678], ["H", 0.1866, 0.8484, 0.915]]}, "structure_after_r2scan": {"lattice_angstrom": [[11.0, 0.0, 0.0], [-5.5, 9.526, 0.0], [0.0, 0.0, 26.541]], "sites_fractional": [["Mo", 0.1356, 0.6888, 0.0584], ["S", 0.8028, 0.3553, 0.9995], ["S", 0.8024, 0.3552, 0.1174], ["Mo", 0.3029, 0.0223, 0.0577], ["S", 0.969, 0.6878, 0.9992], ["S", 0.9693, 0.6899, 0.1169], ["Mo", 0.1361, 0.1887, 0.0581], ["S", 0.8021, 0.8548, 0.9989], ["S", 0.8031, 0.8552, 0.1168], ["Mo", 0.3028, 0.5222, 0.0587], ["S", 0.969, 0.1885, 0.9996], ["S", 0.9678, 0.1868, 0.1166], ["Mo", 0.4696, 0.855, 0.0583], ["S", 0.1362, 0.5221, 0.0], ["S", 0.1356, 0.5223, 0.1176], ["Mo", 0.4692, 0.3555, 0.0581], ["S", 0.1362, 0.0233, 0.999], ["S", 0.1369, 0.0215, 0.1161], ["Mo", 0.6361, 0.6884, 0.0581], ["S", 0.3026, 0.356, 0.9993], ["S", 0.3023, 0.3549, 0.1168], ["Mo", 0.8019, 0.021, 0.058], ["S", 0.469, 0.688, 0.9995], ["S", 0.47, 0.6888, 0.1174], ["Mo", 0.6361, 0.1887, 0.0583], ["S", 0.3028, 0.8545, 0.9995], ["S", 0.3029, 0.8559, 0.117], ["Mo", 0.8027, 0.5218, 0.0584], ["S", 0.4701, 0.1894, 0.9992], ["S", 0.4687, 0.1885, 0.117], ["Mo", 0.9694, 0.8555, 0.0576], ["S", 0.6362, 0.5218, 0.9993], ["S", 0.6361, 0.5219, 0.1171], ["Mo", 0.9688, 0.3552, 0.0585], ["S", 0.6356, 0.0219, 0.9993], ["S", 0.6361, 0.0218, 0.1171], ["O", 0.2444, 0.9003, 0.6599], ["Ge", 0.4862, 0.3459, 0.2629], ["Ge", 0.3678, 0.0461, 0.6266], ["O", 0.0376, 0.0293, 0.5183], ["O", 0.8925, 0.5539, 0.2304], ["Ge", 0.7194, 0.6616, 0.5494], ["O", 0.3222, 0.6427, 0.772], ["O", 0.5228, 0.4779, 0.6152], ["O", 0.7889, 0.609, 0.3235], ["O", 0.8966, 0.4416, 0.5231], ["Ge", 0.4885, 0.849, 0.4303], ["O", 0.0525, 0.83, 0.7979], ["O", 0.3351, 0.4986, 0.456], ["O", 0.106, 0.6655, 0.5915], ["O", 0.7866, 0.2301, 0.4502], ["O", 0.0525, 0.6172, 0.3365], ["O", 0.7672, 0.9788, 0.5157], ["O", 0.7531, 0.4011, 0.6543], ["Ge", 0.4582, 0.2208, 0.7221], ["O", 0.3526, 0.3631, 0.232], ["O", 0.5495, 0.2246, 0.777], ["O", 0.0156, 0.2606, 0.5135], ["Ge", 0.1642, 0.7091, 0.2864], ["O", 0.6062, 0.2869, 0.2437], ["Ge", 0.1919, 0.2143, 0.249], ["O", 0.924, 0.0779, 0.6068], ["Ge", 0.4227, 0.3259, 0.5779], ["O", 0.0273, 0.94, 0.3264], ["O", 0.5827, 0.0302, 0.2745], ["Ge", 0.4652, 0.9504, 0.3248], ["O", 0.1502, 0.5596, 0.255], ["Ge", 0.0118, 0.737, 0.5634], ["Ge", 0.7699, 0.8689, 0.465], ["O", 0.9906, 0.8598, 0.6996], ["O", 0.2758, 0.1416, 0.7246], ["O", 0.9969, 0.854, 0.6042], ["Ge", 0.4116, 0.711, 0.7162], ["O", 0.5196, 0.6452, 0.6989], ["O", 0.85, 0.7139, 0.8777], ["O", 0.7637, 0.6366, 0.6777], ["O", 0.2181, 0.4923, 0.3543], ["Zr", 0.5252, 0.1574, 0.4988], ["O", 0.4822, 0.3442, 0.3315], ["O", 0.7788, 0.7841, 0.7829], ["O", 0.9283, 0.2723, 0.3595], ["O", 0.8203, 0.4997, 0.7591], ["Ge", 0.4925, 0.2181, 0.3666], ["O", 0.8661, 0.3013, 0.2636], ["O", 0.4176, 0.9899, 0.5724], ["Ge", 0.4093, 0.545, 0.516], ["O", 0.5649, 0.3083, 0.5543], ["O", 0.775, 0.3507, 0.8446], ["Ge", 0.9401, 0.0978, 0.5419], ["O", 0.8257, 0.4625, 0.4026], ["Ge", 0.9455, 0.3517, 0.4837], ["O", 0.6048, 0.5241, 0.2451], ["O", 0.0169, 0.0651, 0.7713], ["Ge", 0.1696, 0.7197, 0.6527], ["O", 0.5788, 0.6956, 0.8624], ["O", 0.447, 0.7091, 0.5401], ["O", 0.2725, 0.4964, 0.8635], ["O", 0.1383, 0.8316, 0.2541], ["O", 0.1407, 0.2322, 0.3099], ["Zr", 0.7804, 0.3498, 0.5836], ["O", 0.3148, 0.1699, 0.6111], ["Ge", 0.0238, 0.9004, 0.2625], ["O", 0.5945, 0.7772, 0.4464], ["O", 0.535, 0.8888, 0.7282], ["Ge", 0.7803, 0.6068, 0.2572], ["Ge", 0.6912, 0.2131, 0.2755], ["O", 0.793, 0.9038, 0.6885], ["O", 0.3847, 0.0414, 0.3497], ["O", 0.7212, 0.7631, 0.6004], ["Ge", 0.2347, 0.5418, 0.4162], ["Ge", 0.1555, 0.1991, 0.7376], ["Ge", 0.9076, 0.6127, 0.3665], ["O", 0.8191, 0.7636, 0.4971], ["O", 0.7946, 0.1461, 0.6917], ["O", 0.3257, 0.1446, 0.2646], ["Ge", 0.1597, 0.9961, 0.4907], ["O", 0.3134, 0.7268, 0.4213], ["Ge", 0.0057, 0.9207, 0.3905], ["Ge", 0.0214, 0.7594, 0.8585], ["O", 0.5706, 0.5457, 0.5159], ["Zr", 0.0684, 0.3626, 0.3045], ["O", 0.0432, 0.4158, 0.7968], ["O", 0.257, 0.3542, 0.771], ["Ge", 0.6759, 0.9659, 0.6857], ["O", 0.9404, 0.3334, 0.6141], ["O", 0.0427, 0.6133, 0.8633], ["O", 0.6177, 0.4912, 0.8244], ["O", 0.0309, 0.6223, 0.694], ["O", 0.3387, 0.7869, 0.3045], ["O", 0.3297, 0.1172, 0.5063], ["Zr", 0.5565, 0.92, 0.5569], ["O", 0.9549, 0.7488, 0.4082], ["Ge", 0.9436, 0.2085, 0.652], ["O", 0.5026, 0.9629, 0.4795], ["O", 0.0719, 0.0456, 0.2246], ["Ge", 0.2234, 0.4767, 0.8], ["O", 0.0958, 0.3045, 0.2244], ["Ge", 0.8635, 0.8236, 0.6496], ["O", 0.315, 0.3803, 0.5483], ["O", 0.1592, 0.0193, 0.4251], ["O", 0.5324, 0.4036, 0.718], ["Ge", 0.9574, 0.4332, 0.8505], ["O", 0.6817, 0.1563, 0.5497], ["O", 0.4985, 0.1399, 0.6729], ["Ge", 0.5736, 0.5363, 0.6755], ["Ge", 0.6825, 0.3875, 0.7994], ["O", 0.9817, 0.3455, 0.9007], ["Ge", 0.7122, 0.6727, 0.8355], ["O", 0.5972, 0.9296, 0.6269], ["O", 0.0665, 0.4732, 0.4421], ["O", 0.1101, 0.8239, 0.5102], ["O", 0.0985, 0.2523, 0.6842], ["O", 0.8771, 0.9576, 0.4141], ["O", 0.6641, 0.2362, 0.3444], ["O", 0.1453, 0.8865, 0.8983], ["O", 0.831, 0.5943, 0.5666], ["Ge", 0.8079, 0.2996, 0.3893], ["Ge", 0.8496, 0.5345, 0.6955], ["O", 0.5324, 0.2373, 0.4296], ["O", 0.8577, 0.7833, 0.2398], ["Ge", 0.9548, 0.884, 0.7613], ["O", 0.5644, 0.9413, 0.3748], ["O", 0.2985, 0.6758, 0.6651], ["H", 0.3296, 0.0893, 0.237], ["H", 0.8614, 0.4544, 0.2343], ["H", 0.1311, 0.5469, 0.2191], ["H", 0.0083, 0.2441, 0.2074], ["H", 0.5971, 0.7904, 0.8583], ["H", 0.0816, 0.3802, 0.9042], ["H", 0.3736, 0.5566, 0.8677], ["H", 0.1988, 0.8518, 0.9159]]}, "definitions": "The barrier for holes is the channel's valence edge less the insulator's, and that for electrons is the insulator's conduction edge less the channel's. By our own rule, the glass's valence edge passes over one filled level for every 20 anions, which in oxides usually puts it 0.2 to 0.7 eV under the highest, and with nitrogen can put it further. Its conduction edge passes over up to as many empty levels that are spread over fewer than ten atoms.", "run_times": ["r²SCAN and HSE06 on the channel in our DFT code, 2 runs (3 to 12 atoms): 8 to 30 s each on 16 vCPUs (AMD EPYC, Intel Xeon).", "melt, quench and vibrations of the glass with PET-MAD, 6 runs (114 atoms): 2,086 to 2,244 s each on 4 vCPUs (AMD EPYC).", "r²SCAN relaxation of the glass in our DFT code, 6 runs (114 atoms): 181 to 609 s each on 16 vCPUs (AMD EPYC, Intel Xeon).", "levels of the glass in our DFT code, once with HSE06 and twice with dielectric-dependent PBE0, 6 runs (114 atoms): 412 to 1,887 s each on 16 vCPUs (AMD EPYC, Intel Xeon).", "melt and quench of the film with PET-MAD, 16 runs (135 atoms): 2,010 to 2,545 s each on 4 vCPUs (AMD EPYC).", "relaxation of the sheet on the film with PET-MAD and D3, 16 runs (171 atoms): 427 to 682 s each on 4 vCPUs (AMD EPYC).", "r²SCAN+rVV10 relaxation of the stack in our DFT code, 16 runs (171 atoms): 68 to 166 s each on 16 vCPUs (AMD EPYC, Intel Xeon)."]}